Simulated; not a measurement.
{"formula": "KCaVCl6", "space_group": "P-31c", "property": "refractive index and optical absorption", "method": {"name": "r²SCAN+U+rVV10 by independent particles, moved to HSE06's gap, without excitons, local fields, phonons or spin–orbit coupling", "program": "dft", "known_error": "We have no test on magnets, and in our tests on 54 other crystals with direct gaps over 1.2 eV, it missed the refractive index measured below the gap by 3% on average."}, "notes": ["In a magnet one shift for all transitions is crude, and those within an ion's own shell, which colour many such crystals, are missing.", "The onsets share the error of HSE06's gap. In our tests on 44 magnetic insulators of 3d metals, HSE06 missed the measured gap, mostly an edge of absorption, by 0.7 eV on average, and was usually too wide.", "The remaining notes are on the crystal's structure and ground state.", "In our tests on five chlorides and bromides, the gap in r²SCAN with a U was up to 1.5 eV too narrow.", "r²SCAN+U+rVV10 can choose the wrong magnetic order, or give one to a crystal that really has none."], "caution": "The crystal's structure or ground state is in some doubt; see the notes after the results.", "values": {"refractive_index_at_long_wavelengths": 1.69, "electronic_permittivity": 2.84, "refractive_index_at_589_nm": 1.72, "refractive_index_at_589_nm_by_polarisation": {"across c": 1.72, "along c": 1.7}, "birefringence_at_long_wavelengths": 0.02, "birefringence_at_589_nm": 0.022, "abbe_number": 29, "onset_of_direct_absorption_at_1_per_μm_eV": 3.14, "onset_above_band_gap_eV": 0.12, "onset_of_direct_absorption_at_10_per_μm_eV": 4.79, "direct_absorption_at_589_nm_per_μm": 0, "efficiency_of_an_ideal_solar_cell_0.5_μm_thick_by_direct_absorption_percent": 0.9}, "structure": {"cell": {"a": 6.72, "c": 12.894}, "sites": [["K", "2b", 0, 0, 0], ["Ca", "2c", "1/3", "2/3", 0.25], ["V", "2d", "2/3", "1/3", 0.25], ["Cl", "12i", 0.0361, 0.3828, 0.6418]], "relaxed_in": "r²SCAN+U+rVV10 (U = 1 eV on V)", "starting_structure": "a calculated one from the Alexandria database"}, "ground_state": {"method": "r²SCAN+U+rVV10", "program": "dft", "energy_above_hull_meV_per_atom": 22, "magnetic_order": "ferromagnetic", "kind_of_order_is_decided_in_this_method": false}, "notes_on_the_results": {"notes": ["Every transition is moved up by 1.47 eV, which makes the least direct gap 3.12 eV, as in HSE06. The band gap in HSE06 is 3.02 eV, and without phonons nothing is absorbed between the two.", "The transition across r²SCAN+U+rVV10's least direct gap, at M, is forbidden or nearly so: its Kane energy 2|p|²/m is under 0.01 eV. No transition at that point up to 3.0 eV higher has a mean Kane energy of 1 eV.", "Up to 10 eV, the mean ε₂, smoothed by 0.1 eV, has 5 peaks, of which the lowest in energy and the most prominent are 0.74 at 4.8 eV, 2.0 at 6.2 eV, 2.6 at 7.5 eV and 2.4 at 8.7 eV.", "Sunlight (AM1.5G) offers 1.7 mA/cm² above the band gap of 3.02 eV, of which a film 500 nm thick on a mirror, with no reflection at its front, absorbs 0.4 by direct transitions. With only the radiative loss of a perfect absorber with that gap, a film's efficiency would be 0.9%.", "The remaining notes are on the crystal's structure and ground state.", "The magnetic order is undecided, since the lowest states are too close to rank with confidence."]}, "run_times": {"this_property": ["HSE06 single point with band energies (18 atoms, 18 k-points, bands at 2 k-points, spin-polarised): 30 s on 16 vCPUs (AMD EPYC).", "r²SCAN+U+rVV10 single point with independent-particle optics (18 atoms, 108 k-points, 186 bands, k·p interpolation between the k-points, spin-polarised): 51 s on 16 vCPUs (Intel Xeon).", "r²SCAN+U+rVV10 single point with independent-particle optics (18 atoms, 108 k-points, 1 k-point for the optics, 53 empty bands, spin-polarised): 50 s on 16 vCPUs (Intel Xeon).", "Together these used 35 vCPU-minutes."]}}